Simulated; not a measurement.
{"guest": "Mg", "face": "tetragonal MoSi₂(110)", "about": "Mg in place of Mo, from the face inwards. That bears on whether it gathers at the face of a growing film of MoSi2, or is buried in it. The face was cut from the crystal with a = 3.22, c = 7.87 Å, with Mo and Si outermost.", "method": "Plane-wave PAW DFT in VASP 6.6.1, with its usual datasets at 450 eV. rev-vdW-DF2 made the structures, from the proposals of the learned potential PET-MAD. RPBE, BEEF-vdW and r²SCAN+rVV10 are single points on those, with all lengths scaled to each one's own lattice. The face is an ideal one, in a small cell with no other defect, and energies are electronic unless they say otherwise. The slab is Mo18Si36, 11.4 Å thick with its lowest 18 atoms held, in a cell of 0.54 nm² by 24.9 Å. Its k-mesh is 3×3 for structures and 5×5 for energies, which are extrapolated from a Gaussian smearing of 0.2 eV, and have a dipole correction. The slab's runs have no spin, and each state was tested for a magnet from one start in rev-vdW-DF2. Against rev-vdW-DF2's, lengths are +0.5% in RPBE, +0.0% in BEEF-vdW, -0.5% in r²SCAN+rVV10. The guest is counted from solid Mg, and the atom that it replaces from solid Mo, which needn't be in equilibrium with this compound.", "search": "One Mo atom was replaced in each of 3 of its planes. At each site, PET-MAD relaxed 32 starts up to 1.5 Å off the site, and DFT the lowest one or two that stayed within 2.4 Å of it and left the other atoms on theirs. Any structure in which whole planes of the film had slid was set aside, even if lower, since these values are for the unfaulted film. The guest may be lower between the atoms, on top of the face, or where a neighbour has filled the site, none of which is sought here, and nor is any barrier.", "known_errors": ["Our check against measurements, mostly quoted ones, had only lone atoms in pure metals, with no halogen and only two on a lattice site. It added the interstitials' zero-point energies. For the deepest H's energy against the enthalpy of solution in the bulk, in 14 cases (H), rev-vdW-DF2 was off by a mean 0.11 eV (24% of their mean size), and by 21% in the changes between them, which met our mark. The first figure is 42% in RPBE, 52% in BEEF-vdW and 23% in r²SCAN+rVV10. For the face's state against the deepest, beside the enthalpy of segregation, in 15 cases (C, S, Si and H), rev-vdW-DF2 was off by a mean 0.29 eV (23% of their mean size), and by 56% in the changes between them, which missed our mark. The first figure is 25% in RPBE, 25% in BEEF-vdW and 30% in r²SCAN+rVV10. Those on a lattice site were off by 0.70 eV (50%) and 0.75 eV (79%), against measurements that we had marked beforehand as weak.", "In random samples, the differences between a case's states and tops moved by a mean 0.01 eV (1% of their mean size) and at most 0.10 eV, in 174 cases, with two more k-points each way in rev-vdW-DF2. Lone atoms' formation energies then moved by a mean 0.01 eV (1% of their mean size) and at most 0.14 eV, in 171 cases. The Bader charges' grid wasn't tested.", "Our DFT code, a second code with its own datasets, differed on the energies between states and tops by a mean 0.02 eV (1% of their mean size) and at most 0.14 eV, in 122 cases, and in r²SCAN+rVV10 by a mean 0.02 eV (1% of their mean size) and at most 0.15 eV, in 122 cases. It didn't repeat the formation energies.", "On lattice sites, a larger slab moved those differences in rev-vdW-DF2 by a mean 0.11 eV (13% of their mean size) and at most 0.53 eV, in 18 cases, and the formation energies by a mean 0.09 eV (5% of their mean size) and at most 0.59 eV, in 20 cases.", "Between the atoms, a larger slab moved those differences in rev-vdW-DF2 by a mean 0.08 eV (4% of their mean size) and at most 0.37 eV, in 9 cases, and the formation energies by a mean 0.05 eV (4% of their mean size) and at most 0.20 eV, in 9 cases.", "With three times the starts, on the same potential, 1 of 119 states and 1 of 15 tops were new or over 0.05 eV lower."], "sites": [{"site_under_the_outermost_atoms_Å": 0.1, "the_guest_lies": "in the site", "formation_energy_eV": {"rev-vdW-DF2": 0.52, "RPBE": 0.77, "BEEF-vdW": 0.77, "r²SCAN+rVV10": 0.76, "range": "0.25 eV, 35% of their mean size", "signs": "agree"}, "energy_over_that_at_4.6_Å_eV": {"rev-vdW-DF2": -2.53, "RPBE": -2.41, "BEEF-vdW": -2.51, "r²SCAN+rVV10": -2.71, "range": "0.30 eV, 12% of their mean size", "signs": "agree"}, "in_rev-vdW-DF2": {"move_off_the_site_Å": 0.42, "height_over_the_clean_face's_outermost_atoms_Å": 0.32, "nearest_neighbours_Å": {"Si": [2.71, 2.72, 2.72, 2.72, 2.72, 2.72, 2.89, 2.89]}, "bader_charge_e": 1.43, "largest_move_of_a_film_atom_Å": 0.1, "it_and_its_neighbours_Å": "Mg 0.00 0.00 0.32; Si 1.35 -2.34 0.02; Si -1.35 2.34 0.02; Si 1.39 2.31 -0.01; Si -2.70 -0.05 -0.01; Si 2.70 0.05 -0.01; Si -1.39 -2.31 -0.01; Si 0.64 -1.11 -2.27; Si -0.64 1.11 -2.27"}}, {"site_under_the_outermost_atoms_Å": 2.3, "the_guest_lies": "in the site", "formation_energy_eV": {"rev-vdW-DF2": 2.72, "RPBE": 2.88, "BEEF-vdW": 2.99, "r²SCAN+rVV10": 3.15, "range": "0.43 eV, 15% of their mean size", "signs": "agree"}, "energy_over_that_at_4.6_Å_eV": {"rev-vdW-DF2": -0.33, "RPBE": -0.3, "BEEF-vdW": -0.28, "r²SCAN+rVV10": -0.32, "range": "0.05 eV, 16% of their mean size", "signs": "agree"}, "in_rev-vdW-DF2": {"move_off_the_site_Å": 0.23, "height_over_the_clean_face's_outermost_atoms_Å": -2.08, "nearest_neighbours_Å": {"Si": [2.68, 2.68, 2.68, 2.68, 2.69, 2.69, 2.77, 2.77, 2.79, 2.79], "Mo": [2.97, 2.97]}, "bader_charge_e": 1.53, "largest_move_of_a_film_atom_Å": 0.37, "it_and_its_neighbours_Å": "Mg 0.00 0.00 -2.08; Si -2.67 -0.04 -2.25; Si -1.37 -2.29 -2.25; Si 1.37 2.29 -2.25; Si 2.67 0.04 -2.25; Si 1.34 -2.32 -2.23; Si -1.34 2.32 -2.23; Si 0.65 -1.13 0.37; Si -0.65 1.13 0.37; Si 0.64 -1.12 -4.55; Si -0.64 1.12 -4.55; Mo 1.94 1.12 -0.12; Mo -1.94 -1.12 -0.12"}}, {"site_under_the_outermost_atoms_Å": 4.6, "the_guest_lies": "in the site", "formation_energy_eV": {"rev-vdW-DF2": 3.05, "RPBE": 3.18, "BEEF-vdW": 3.27, "r²SCAN+rVV10": 3.47, "range": "0.42 eV, 13% of their mean size", "signs": "agree"}, "in_rev-vdW-DF2": {"move_off_the_site_Å": 0.09, "height_over_the_clean_face's_outermost_atoms_Å": -4.47, "nearest_neighbours_Å": {"Si": [2.67, 2.67, 2.67, 2.67, 2.68, 2.68, 2.71, 2.71, 2.73, 2.73], "Mo": [3.14, 3.14]}, "bader_charge_e": 1.53, "largest_move_of_a_film_atom_Å": 0.16, "it_and_its_neighbours_Å": "Mg 0.00 0.00 -4.47; Si -2.67 -0.04 -4.52; Si -1.37 -2.29 -4.52; Si 1.37 2.29 -4.52; Si 2.67 0.04 -4.52; Si 1.34 -2.32 -4.52; Si -1.34 2.32 -4.52; Si -0.65 1.12 -2.09; Si 0.65 -1.12 -2.09; Si 0.65 -1.13 -6.87; Si -0.65 1.13 -6.87; Mo -1.95 -1.13 -2.29; Mo 1.95 1.13 -2.29"}}], "run_times": ["rev-vdW-DF2 single points on a crystal at several volumes in VASP, 3 runs (1 to 3 atoms): 353 to 495 s each on 16 vCPUs (AMD EPYC).", "RPBE single points on a crystal at several volumes in VASP, 3 runs (1 to 3 atoms): 25 to 72 s each on 16 vCPUs (AMD EPYC).", "BEEF-vdW single points on a crystal at several volumes in VASP, 3 runs (1 to 3 atoms): 420 to 454 s each on 16 vCPUs (AMD EPYC).", "r²SCAN+rVV10 single points on a crystal at several volumes in VASP, 3 runs (1 to 3 atoms): 94 to 568 s each on 16 vCPUs (AMD EPYC).", "a search with the learned potential PET-MAD, 4 runs (54 atoms): 38 to 101 s each on 16 vCPUs (AMD EPYC).", "rev-vdW-DF2 relaxation of a slab in VASP, with the learned potential PET-MAD choosing the steps, 5 runs (54 atoms): 353 to 521 s each on 16 vCPUs (AMD EPYC, Intel Xeon).", "rev-vdW-DF2 single point on a slab in VASP, with Bader's charges by critic2, 4 runs (54 atoms): 416 to 783 s each on 16 vCPUs (AMD EPYC).", "RPBE, BEEF-vdW and r²SCAN+rVV10 single points on a slab in VASP, 4 runs (54 atoms): 1,727 to 2,159 s each on 16 vCPUs (AMD EPYC, Intel Xeon).", "rev-vdW-DF2 test for spin in VASP, 4 runs (54 atoms): 826 to 6,700 s each on 16 vCPUs (AMD EPYC, Intel Xeon)."]}